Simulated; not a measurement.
{"formula": "Cs2UBr6", "space_group": "Fm-3m", "property": "magnetic ground state among collinear orders", "method": {"name": "r²SCAN+U (U = 1 eV on uranium)", "program": "dft", "known_error": "On oxides and halides of Ce and uranium we have tested it on only two measured magnets, which are too few to give its error."}, "notes": ["The moments are spins alone, and a site's is that within a sphere whose radius is about 0.4 of its atom's shortest bond.", "The values with spin–orbit coupling rest on a further run, with no atom moved and the spins started along c. All the others leave it out. A small change in an actinide's spin doesn't show that the coupling matters little.", "The moments on uranium are the spins alone, without the orbital moment, which opposes the spin and is usually as large or larger. The real moments on uranium, and their order, may be quite different, or they may vanish.", "In our tests on UO₂, CeO₂ and CeF₃, the gap in r²SCAN+U was about 1 to 3 eV too narrow (against the measured gaps in Chen and Kaltsoyannis, J. Phys. Chem. C 126, 11426, 2022; Lukens et al., Chemical Science, 2023; and Itoh et al., Journal of Luminescence, 2009).", "With spin–orbit coupling a gap in r²SCAN+U is usually too narrow, so it needn't be nearer the real one than the gap without.", "With a U, an order of the f orbitals can distort a crystal far more than it really does."], "caution": "Some of these results are doubtful; see the notes after them.", "values": {"magnetic_order": "ferromagnetic", "kind_of_order_is_decided_in_this_method": false, "net_moment_μB_per_formula_unit": 2.0, "magnetisation_T": 0.066, "site_moments_μB": {"U": 1.96}, "with_spin_orbit": {"sizes_of_spin_moments_μB": {"U": 1.84}, "net_spin_moment_μB_per_formula_unit": 1.9}, "without_it_on_the_same_k_points": {"sizes_of_spin_moments_μB": {"U": 1.96}, "net_spin_moment_μB_per_formula_unit": 2.0}, "list_of_orders": [{"order": "spins opposed in 3/5 of the U–U pairs at 7.94 Å", "energy_meV_per_magnetic_atom": 0.0}, {"order": "parallel spins", "energy_meV_per_magnetic_atom": 0}, {"order": "spins opposed in 2/5 of the U–U pairs at 7.94 Å", "energy_meV_per_magnetic_atom": 0.0}, {"order": "spins opposed in 4/5 of the U–U pairs at 7.94 Å", "energy_meV_per_magnetic_atom": 0.1}]}, "structure": {"cell": {"a": 11.227}, "sites": [["Cs", "8c", 0.25, 0.25, 0.25], ["U", "4a", 0, 0, 0], ["Br", "24e", 0.2482, 0, 0]], "relaxed_in": "r²SCAN+U (U = 1 eV on uranium)", "starting_structure": "a guess, made by putting other elements into another crystal's structure, and relaxing or resizing it with learned potentials"}, "ground_state": {"method": "r²SCAN+U", "program": "dft", "energy_above_hull_meV_per_atom": 0}, "notes_on_the_results": {"notes": ["By their coarse meshes of k-points, the list's energies can be several meV off.", "The crystal's relaxation began in space group P4/mnc with 18 atoms in the primitive cell, and ended within 0.03 Å of the higher symmetry of space group Fm-3m.", "The magnetic order is undecided, since the lowest states are too close to rank with confidence. One of them has opposed spins and no net moment, and the values are for another. The spins lie 7.9 Å or more apart and hardly couple, so they would be paramagnetic at all but the lowest temperatures.", "This is the lowest state found from five collinear starts. The list's distances and energies, per U, are from rougher runs with fewer k-points, on the structure relaxed from parallel spins. With the two compared states relaxed and with the full k-points, the best other state lies within 0.1 meV per U of it. The list leaves out the state without moments, which lies at +1187.", "An order of the f orbitals shifts atoms by up to 0.02 Å, which is averaged out in the structure that is given.", "The electrons with a U may settle in several states, and this is the lowest that a search found in this cell. The orbitals with a U have less symmetry than the starting structure, and the atoms were free to follow. A run that starts from free atoms' orbitals, with high parallel spins, ends instead in another insulating state. That lies 39 meV per atom above the lowest state that a search of the orbitals finds, with both on a starting guess that a learned potential had relaxed and DFT hadn't."]}}